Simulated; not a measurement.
{"formula": "Ca2CoSbO6", "space_group": "P2_1/c", "property": "lattice thermal conductivity", "of": {"temperature_K": 300}, "method": {"name": "the phonons' Boltzmann equation with three-phonon, four-phonon and isotope scattering but none by spins, and wave-like tunnelling between branches, on forces from r²SCAN+U", "program": "The DFT code, phono3py 4.13 and FourPhonon 1.3, with our own scripts for the force constants", "known_error": "Our test against measurement left out runs that failed such a check."}, "notes": ["The crystal is taken as perfectly ordered, and any mixing of its elements on one kind of site, as in a solid solution, would usually lower the conductivity, and greatly if their masses differ widely.", "An element's sites are numbered in the order in which the structure lists them.", "Wavevectors q are in the reciprocal axes of the conventional cell.", "The values leave out spin–orbit coupling.", "The remaining notes are on the crystal's structure and ground state.", "In our tests on oxides, the gap in r²SCAN with a U missed measured ones by 0.5 eV on average, and was about as often too wide as too narrow.", "r²SCAN+U can choose the wrong magnetic order, or give one to a crystal that really has none."], "caution": "Some of these results are doubtful; see the notes after them.", "structure": {"cell": {"a": 5.37, "b": 5.547, "c": 9.397, "beta": 124.2}, "sites": [["Ca", "4e", 0.235, 0.0523, 0.749], ["Co", "2a", 0, 0, 0], ["Sb", "2d", 0.5, 0, 0.5], ["O", "4e", 0.1583, 0.2009, 0.4518], ["O", "4e", 0.2465, 0.7035, 0.4534], ["O", "4e", 0.3462, 0.0274, 0.2544]], "relaxed_in": "r²SCAN+U (U = 2.3 eV on Co)", "starting_structure": "a calculated one from the Alexandria database"}, "values": {"conductivity_W_per_m_K": null}, "ground_state": {"method": "r²SCAN+U", "program": "dft", "energy_above_hull_meV_per_atom": 39, "magnetic_order": "antiferromagnetic", "kind_of_order_is_decided_in_this_method": false}, "notes_on_the_results": {"notes": ["The conductivity isn't settled, since the fitted force constants miss the cubic forces by 26.8%, where the limit is 25%. That is a failure of the fit, which in a magnet or a metal can come of the electrons changing their state as the atoms move.", "The solution itself came to 5.82 W/(m K), as a mean over directions. That and the figures below may be far off, and count as no values. The force constants were fitted to the forces in 36 randomly displaced supercells, with Born charges found by perturbation theory with PBEsol+U, on the crystal as relaxed in that, with a U of 3.32 eV on Co.", "By direction, the solution came to 5.96 W/(m K) along a, 5.58 along b and 5.76 along c, and its principal values are 5.58, 5.76 and 6.12. The lowest lies along b.", "The forces are those of the antiferromagnetic state that was calculated, at 0 K. Its spins or orbitals then have less symmetry than the crystal, so the fit averages the force constants over their domains, and misses the harmonic forces by 1.1%. Heat that the spins carry is left out, and so is their scattering of phonons. That scattering would lower the lattice's part, above all where the spins are disordered. In our test at 300 K, MnF₂, MnO and MnTe, and NiO and Fe₂O₃ with a U, came out at 0.7 to 1.4 times their measured conductivities, but Cr₂O₃ at 3.4 times.", "The heat capacity is 2.82 MJ/(m³ K). In displacements as large as classical thermal motion's, the cubic forces are 16% of the harmonic ones. The strongest bonds set that figure, which says little of a loosely held atom. Over all the modes, most of which carry little heat, the phonons' widths are on average 2.2% of their frequencies. Four-phonon collisions make 6% of the scattering of those that carry the heat.", "Half of the heat is carried by phonons below 80 cm⁻¹, and nine tenths below 224, in a spectrum that reaches 725. Half is carried by free paths of over 27 nm, in modes that hold 0.77% of the heat capacity. Half is carried by phonons that are faster than 3.6 km/s, and half by those that live longer than 6.4 ps. These medians follow whichever modes still carry the heat, so more scattering can raise them.", "By frequency, in steps of 50 cm⁻¹ from zero, the shares of the heat are 19, 45, 16, 7, 4, 2 and 1%, with 5% above 350. By branch, counted from the lowest at each wavevector, the first 6 carry 17, 25, 27, 5, 3 and 1%, and the other 54 together 22%.", "These are the 8 modes with the largest shares of the heat on this mesh of 315 wavevectors, each with its number of equivalent wavevectors, its frequency, speed and lifetime, and their joint share: branch 3 at q = (1/9, 0, 0), ×2, 58 cm⁻¹, 6.9 km/s, 26 ps, 4.7%; branch 3 at q = (1/9, 0, −1/5), ×2, 57 cm⁻¹, 7.0 km/s, 21 ps, 3.7%; branch 3 at q = (0, 1/7, 0), ×2, 63 cm⁻¹, 7.0 km/s, 16 ps, 3.5%; branch 2 at q = (0, 1/7, 0), ×2, 39 cm⁻¹, 4.4 km/s, 31 ps, 2.7%; branch 3 at q = (0, 1/7, 1/5), ×4, 88 cm⁻¹, 6.7 km/s, 8.4 ps, 2.6%; branch 3 at q = (0, 0, 1/5), ×2, 58 cm⁻¹, 6.6 km/s, 12 ps, 2.0%; branch 3 at q = (1/9, 1/7, 0), ×4, 83 cm⁻¹, 6.7 km/s, 6.5 ps, 2.0%; branch 2 at q = (0, 0, 1/5), ×2, 37 cm⁻¹, 4.3 km/s, 27 ps, 1.9%. The modes nearest Γ also stand for the longer waves that the mesh misses, so their shares, and those of the lowest frequencies, depend on the mesh.", "It would be 6% higher without four-phonon scattering, the same with one isotope of each element, and the same by relaxation times, which treat every collision as resisting the flow. Tunnelling between modes gives 11% of it, or 0.65 W/(m K), which is left out of the shares of the heat above. Our own correction for the longest sound waves, which phono3py's mesh samples poorly, gives 14% of the conductivity. In grains of 100 nm, whose walls scatter every phonon, it is 4.36 W/(m K), or 75% as much. That includes 0.65 W/(m K) of tunnelling, which was calculated again with the walls' scattering added to the modes' widths. Of the heat in those grains, tunnelling aside, half is carried below 96 cm⁻¹ and nine tenths below 278, and the lowest three branches carry 59%. With tunnelling, the conductivity within such a grain is 4.43 W/(m K) along a, 4.21 along b and 4.36 along c. Tunnelling isn't calculated again for the mean values without four-phonon scattering and with one isotope of each element, but is held at 0.65 W/(m K).", "By the fitted force constants, the lowest optical mode at Γ is 113 cm⁻¹, with 42% of its kinetic energy on Sb, 27% on O (15% on O1 and 10% on O2) and 26% on Ca; and the lowest mode of the waves that double the cell, at q = (0, 0, 1/2), is 78 cm⁻¹, moving the atoms mostly along a, with 36% of its kinetic energy on Sb, 27% on O (10% on O2), 24% on Ca and 13% on Co. A mode can be low because its atoms are heavy, so these shares needn't show which atom is held most loosely.", "A separate calculation of its harmonic spectrum, by frozen waves, found no imaginary mode at its own wavevectors."]}, "run_times": {"this_property": ["Drawing of randomly displaced supercells: 4 s on 4 vCPUs (AMD EPYC).", "r²SCAN+U single point, 40 runs (spin-polarised): from 69 s (120 atoms, 6 k-points) to 22 min (200 atoms, 12 k-points) on 16 vCPUs (AMD EPYC), summing to 3.3 h.", "PBEsol+U single point, 3 runs (40 atoms, spin-polarised): from 17 s (24 k-points) to 66 s (90 k-points) on 16 vCPUs (AMD EPYC), summing to 1.7 min.", "PBEsol+U search for the lowest filling of the orbitals (40 atoms, 8 k-points, spin-polarised, light settings): 3.1 min on 4 vCPUs (AMD EPYC).", "PBEsol+U relaxation (40 atoms, 24 k-points, spin-polarised, 7 steps): 30 s on 16 vCPUs (AMD EPYC).", "PBEsol+U single point with band energies, 2 runs (40 atoms, 90 k-points, spin-polarised): 25 s (bands at 14 k-points) and 98 s (bands at 70 k-points) on 16 vCPUs (AMD EPYC).", "PBEsol+U DFPT permittivity and Born charges with their ground state (40 atoms, 48 k-points, further k-points of its own for the field's response, spin-polarised): 8.2 min on 16 vCPUs (AMD EPYC).", "phono3py and FourPhonon, phonon Boltzmann transport with three-phonon scattering and randomly sampled four-phonon processes, after a fit of force constants to given forces (20 atoms, 315 three-phonon q-points): 6.1 min on 16 vCPUs (Intel Xeon).", "Together these used 58 vCPU-hours."]}}